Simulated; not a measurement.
{"formula": "TbVO4", "space_group": "I4_1/amd", "property": "refractive index and optical absorption", "method": {"name": "r²SCAN by independent particles, moved to HSE06's gap, without excitons, local fields, phonons or spin–orbit coupling", "program": "our DFT code"}, "notes": ["The 4f electrons of Tb are held in the core, so every transition from or to them is missing, and the real crystal can absorb light below these onsets.", "The onsets share the error of HSE06's gap. In our tests on 35 oxides of early transition metals to which it gave over 4 eV, HSE06's gap was always wider than the measured one, mostly an edge of absorption, by 1.0 eV on average.", "The remaining notes are on the crystal's structure and ground state.", "Tb is calculated as trivalent, with its 4f electrons held in the core, so their moment and levels are left out. Its PAW file is pslibrary's, regenerated with an added f projector that was set by agreement with VASP.", "The gap in r²SCAN is usually too narrow, but the 4f levels that are left out, above all Pr's and Tb's, can really lie inside a wide gap, and make the real one narrower still."], "values": {"refractive_index_at_long_wavelengths": 2.03, "electronic_permittivity": 4.12, "refractive_index_at_589_nm": 2.08, "refractive_index_at_589_nm_by_polarisation": {"across c": 2.02, "along c": 2.2}, "birefringence_at_long_wavelengths": 0.169, "birefringence_at_589_nm": 0.184, "abbe_number": 29, "onset_of_direct_absorption_at_1_per_μm_eV": 4.84, "onset_above_band_gap_eV": 0.34, "onset_of_direct_absorption_at_10_per_μm_eV": 5.24, "direct_absorption_at_589_nm_per_μm": 0, "efficiency_of_an_ideal_solar_cell_0.5_μm_thick_by_direct_absorption_percent": 0.0}, "structure": {"origin_choice": 2, "cell": {"a": 7.157, "c": 6.291}, "sites": [["Tb", "4a", 0, 0.75, 0.125], ["V", "4b", 0, 0.25, 0.375], ["O", "16h", 0, 0.0667, 0.2015]], "relaxed_in": "r²SCAN", "starting_structure": "a measured one from the Crystallography Open Database"}, "ground_state": {"method": "r²SCAN", "program": "our DFT code", "energy_above_hull_meV_per_atom": 0, "magnetic_order_without_4f_moments": "none"}, "notes_on_the_results": {"notes": ["Every transition is moved up by 1.15 eV, which makes the least direct gap 4.49 eV, as in HSE06. That is also its band gap.", "The transition across r²SCAN's least direct gap, at Γ, is forbidden or nearly so: its Kane energy 2|p|²/m is under 0.01 eV. The first transition at that point whose mean Kane energy is 1 eV or more lies 0.43 eV higher.", "Direct absorption that is under 1 per μm, but can still matter in a thick piece, begins at the least direct gap of 4.49 eV.", "The polarisations' onsets lie close together: their spread, from where one reaches 1 per μm to where all do, is 0.08 eV.", "Up to 11 eV, the mean ε₂, smoothed, has peaks of 5.8 at 5.6 eV, 4.0 at 6.3 eV, 6.6 at 8.1 eV and 5.0 at 10.7 eV.", "The remaining notes are on the crystal's structure and ground state.", "An estimate puts this formula's other structure higher. It rests on a stored DFT result in our DFT code's r²SCAN+rVV10, shifted by a fit to the scale of our DFT code's r²SCAN. Only the shift depends on a structure that a learned potential relaxed."], "on_the_method": {"known_error": "We have no test with 4f electrons held in the core, and in our tests on 54 other crystals with direct gaps over 1.2 eV, it missed the refractive index measured below the gap by 3% on average."}}, "run_times": {"this_property": ["Our DFT code, HSE06 single point with band energies (12 atoms, 32 k-points, bands at 1 k-point): 13 s on 16 vCPUs (AMD EPYC).", "Our DFT code, r²SCAN single point with independent-particle optics, 2 runs (12 atoms, 5×5×5 k-mesh): 9 s (1 k-point for the optics, 40 empty bands) and 59 s (56 empty bands) on 4 vCPUs (AMD EPYC).", "Together these used 8.0 vCPU-minutes."]}}